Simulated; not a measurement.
{"formula": "BeSiN2", "space_group": "Pna2_1", "property": "the volume at which its energy is least, and the bulk modulus", "method": {"name": "AFQMC on the volume, starting from the crystal as relaxed in r²SCAN", "program": "Our DFT code; VASP 6.6.1", "by_quantity": ["bulk modulus: AFQMC, under hydrostatic pressure; in a supercell of 16 atoms, carried to the infinite crystal by the RPA", "volume: AFQMC; in a supercell of 16 atoms, carried to the infinite crystal by the RPA"], "in_general": "Auxiliary-field quantum Monte Carlo (AFQMC), without a constraint, in a supercell of up to 168 electrons, carried to the infinite crystal by Hartree–Fock and the random-phase approximation (RPA). It takes three volumes, without vibrations. For twelve simple crystals its volumes lay 0.9% above the measurements in Goldzak et al. (2022) on average, and r²SCAN's 1.2%. Its bulk moduli missed by 2% (at most 8%), and r²SCAN's by 3%. Our DFT code does the random walk, with harder atomic datasets than a ground state's, at their own cutoff. VASP gives Hartree–Fock and the RPA. Our own scripts choose the supercells, extrapolate in the basis and the k-mesh, and add the parts.", "caveats": ["Our DFT code calculated the energy by auxiliary-field quantum Monte Carlo (AFQMC) at 7.54, 8.33 and 9.21 Å³ per atom, in a supercell of 16 atoms at one k-point, with a basis made from PBEsol's orbitals. VASP carried it to the infinite crystal by the random-phase approximation (RPA) on Hartree–Fock orbitals. The cell's shape changes as it does under a slight pressure in r²SCAN. At each volume, r²SCAN relaxed the atoms.", "The errors are judged from the walk's noise, and from our tests on other crystals against measurements and in larger supercells."]}, "notes": ["Our DFT code calculated the energy by auxiliary-field quantum Monte Carlo (AFQMC) at 7.54, 8.33 and 9.21 Å³ per atom, in a supercell of 16 atoms at one k-point, with a basis made from PBEsol's orbitals. VASP carried it to the infinite crystal by the random-phase approximation (RPA) on Hartree–Fock orbitals. The cell's shape changes as it does under a slight pressure in r²SCAN. At each volume, r²SCAN relaxed the atoms.", "The errors are judged from the walk's noise, and from our tests on other crystals against measurements and in larger supercells. The curve's shape is r²SCAN's: the volume takes only its slope from AFQMC, and the bulk modulus its curvature too."], "structure": {"cell": {"a": 4.971, "b": 5.741, "c": 4.673}, "sites": [["Be", "4a", 0.083, 0.1253, 0], ["Si", "4a", 0.0851, 0.6251, -0.0003], ["N", "4a", 0.0847, 0.1281, 0.3795], ["N", "4a", 0.0791, 0.6221, 0.374]], "relaxed_in": "r²SCAN", "starting_structure": "a measured one from the Crystallography Open Database"}, "values": {"volume_by_AFQMC_in_Å³_per_atom": 8.37, "correction_by_AFQMC_to_the_volume_in_%": 0.5, "bulk_modulus_by_AFQMC_in_GPa": 233}, "notes_on_the_results": {"notes": ["Volume by AFQMC: 8.37 ± 0.09 Å³ per atom, with the atoms at rest, which is 0.5% larger than r²SCAN's 8.33. The difference is no more than the error, so it doesn't settle which volume is the larger.", "Bulk modulus by AFQMC: 233 ± 15 GPa, at that volume. On the same path r²SCAN gives 235 GPa, at its own volume.", "From the smallest volume to the largest, AFQMC's energy changes by −18 meV per atom, and r²SCAN's by −8. Of AFQMC's, Hartree–Fock gives −6, the RPA's correlation 36 and the walk −47.", "Found in the same way, and set against r²SCAN's, the volume with Hartree–Fock alone is about the same, and with the RPA on Hartree–Fock orbitals it is about 1% smaller."], "on_the_method": {"uncertainty_of_the_calculation": {"bulk modulus": "15 GPa", "volume": "0.09 Å³ per atom"}}}, "run_times": {"this_calculation": ["Our DFT code, PBEsol ground state (16 atoms, 3×3×3 k-mesh): 6 s on 4 vCPUs (AMD EPYC).", "Our DFT code, r²SCAN relaxation in a fixed cell, 6 runs (16 atoms, 300 k-points): from 7 s to 21 s (both of those: 4 steps) on 16 vCPUs, summing to 69 s.", "Our DFT code, free-projection AFQMC energy with its PBEsol orbitals, 3 runs (16 atoms, 1 k-point, 64 correlated electrons, 208 orbitals): from 4.3 min (statistical error of 0.5 meV per atom) to 15 min (statistical error of 0.4 meV per atom) on 32 vCPUs, summing to 34 min."]}}